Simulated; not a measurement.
{"formula": "Mg2ZrPd", "space_group": "F-43m", "property": "plasma frequency and Fermi velocity", "method": {"name": "r²SCAN", "program": "The DFT code and BoltzTraP2 26.3.1", "known_error": "In our tests on 28 metals, its plasma frequencies missed the measured ones by 13% in the median and were mostly too high, most of all in the magnets Fe and FeSn, at 1.7 and 2.6 times the measured."}, "notes": ["BoltzTraP2 interpolated the bands from 1540 irreducible k-points. The sums over the Fermi surface are at 300 K, without spin–orbit coupling. The plasma frequency is Drude's, unscreened. All electrons are taken to have one mean free path λ, which isn't calculated. Correlations that make electrons heavier are left out."], "caution": "Some of these results are doubtful; see the notes after them.", "structure": {"cell": {"a": 6.663}, "sites": [["Mg", "4a", 0, 0, 0], ["Mg", "4c", 0.25, 0.25, 0.25], ["Zr", "4b", 0.5, 0.5, 0.5], ["Pd", "4d", 0.75, 0.75, 0.75]], "relaxed_in": "r²SCAN", "starting_structure": "a calculated one from the Open Quantum Materials Database"}, "values": {"plasma_frequency_eV": 1.11, "rms_fermi_velocity_1e5_m_per_s": 2.49, "resistivity_times_mean_free_path_1e-16_ohm_m2": 128}, "ground_state": {"method": "r²SCAN", "program": "dft", "energy_above_hull_meV_per_atom": 60, "magnetic_order": "none"}, "notes_on_the_results": {"notes": ["On their own k-mesh, these sums have 0.14 states per eV and atom at the Fermi level.", "In this method it has few carriers, whose number rests on a slight overlap of the bands, so these figures are only rough.", "The remaining notes are on the crystal's structure and ground state.", "The ground state's bands, in r²SCAN, touch or overlap only slightly, and that functional can close a real gap."]}, "run_times": {"this_property": ["r²SCAN single point with band energies, 8 runs (4 atoms, 9×9×9 k-mesh): from 4 s (bands at 45 k-points) to 13 s (bands at 624 k-points) on 4 vCPUs (AMD EPYC), summing to 70 s.", "r²SCAN single point with band energies (4 atoms, 9×9×9 k-mesh, bands at 1,540 k-points): 36 s on 16 vCPUs (Intel Xeon).", "BoltzTraP2, band interpolation and Boltzmann transport, 5 runs (4 atoms, 3 bands): from 4 s (45 irreducible k-points) to 31 s (1,540 irreducible k-points) on 4 vCPUs (AMD EPYC), summing to 52 s.", "Together these used 18 vCPU-minutes."]}}